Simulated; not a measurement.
{"formula": "Ba5Sr2In5", "space_group": "R-3m", "property": "electric field gradients and quadrupole couplings", "method": {"name": "r²SCAN", "program": "dft", "known_error": "In our tests on 74 crystals, 83 quadrupole couplings of various elements lay typically 10% from the measured ones, and within 25% four times in five, though small ones can be far off."}, "notes": ["The gradients are for atoms at rest. Vzz is the tensor's principal value of largest size. A coupling is the size of eQVzz/h, for the isotope's tabulated quadrupole moment Q (Stone, IAEA, INDC(NDS)-0833, 2021). A site's number counts its element's sites in the structure's order.", "Spin–orbit coupling is left out, which can move the gradients at and beside In. In our tests it moved some heavy elements' by next to nothing, and Bi's in Bi₂Se₃ by over half."], "caution": "Some of these results are doubtful; see the notes after them.", "structure": {"cell": {"a": 5.971, "c": 47.582}, "sites": [["Ba", "3a", 0, 0, 0], ["Ba", "6c", 0, 0, 0.1877], ["Ba", "6c", 0, 0, 0.2792], ["Sr", "6c", 0, 0, 0.4294], ["In", "3b", 0, 0, 0.5], ["In", "6c", 0, 0, 0.1055], ["In", "6c", 0, 0, 0.3539]], "relaxed_in": "r²SCAN", "starting_structure": "a calculated one from the Alexandria database"}, "values": {"sites": {"Ba1": {"Vzz_1e21_V_per_m2": 11.3, "asymmetry": 0.0, "isotope": "137Ba", "quadrupole_coupling_size_MHz": 64.5, "highest_NQR_line_MHz": 32.2}, "Ba2": {"Vzz_1e21_V_per_m2": 4.32, "asymmetry": 0.0, "isotope": "137Ba", "quadrupole_coupling_size_MHz": 24.7, "highest_NQR_line_MHz": 12.3}, "Ba3": {"Vzz_1e21_V_per_m2": -2.86, "asymmetry": 0.0, "isotope": "137Ba", "quadrupole_coupling_size_MHz": 16.3, "highest_NQR_line_MHz": 8.17}, "Sr": {"Vzz_1e21_V_per_m2": -1.55, "asymmetry": 0.0, "isotope": "87Sr", "quadrupole_coupling_size_MHz": 11.4, "highest_NQR_line_MHz": 1.91}, "In1": {"Vzz_1e21_V_per_m2": 2.06, "asymmetry": 0.0, "Vzz_axis": "along c (towards a neighbouring Sr)", "isotope": "115In", "quadrupole_coupling_size_MHz": 38.4, "highest_NQR_line_MHz": 6.4}, "In2": {"Vzz_1e21_V_per_m2": 9.7, "asymmetry": 0.0, "Vzz_axis": "along c", "isotope": "115In", "quadrupole_coupling_size_MHz": 181, "highest_NQR_line_MHz": 30.2}, "In3": {"Vzz_1e21_V_per_m2": -5.99, "asymmetry": 0.0, "Vzz_axis": "along c (along its bonds to Ba and Sr)", "isotope": "115In", "quadrupole_coupling_size_MHz": 112, "highest_NQR_line_MHz": 18.6}}}, "ground_state": {"method": "r²SCAN", "program": "dft", "energy_above_hull_meV_per_atom": 74, "magnetic_order": "none"}, "notes_on_the_results": {"notes": ["At In1, a coarser mesh of k-points changes the gradient by 12%.", "By Löwdin's projections, In1's p orbital along the axis of Vzz holds 0.70 electrons, and the two across it 0.69 each on average; In2's p orbital along the axis of Vzz holds 0.65 electrons, and the two across it 0.82 each on average; In3's p orbital along the axis of Vzz holds 0.79 electrons, and the two across it 0.67 each on average. These counts move charge from anions to cations, so they compare only between sites with like neighbours, and to about 0.03 electron. In our tests an imbalance of under 0.2 electron followed the gradient poorly.", "At Ba1, Ba2, Ba3 and Sr, a coarser mesh of k-points may change the gradient by up to a quarter, or by 0.04 × 10²¹ V/m² where it is small."]}, "run_times": {"this_property": ["r²SCAN single point with electric field gradients, 2 runs (12 atoms): 10 s (242 k-points) and 15 s (432 k-points) on 16 vCPUs (AMD EPYC).", "r²SCAN single point (12 atoms, 242 k-points): 17 s on 16 vCPUs (AMD EPYC).", "Together these used 11 vCPU-minutes."]}}